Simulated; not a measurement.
{"material": "amorphous Sr₀.₇Si₀.₃O₁.₃ on GaN", "family": "amorphous insulators on GaN and silicon carbide", "design": {"channel": "GaN", "host": "Sr", "guest": "Si", "share": 0.3, "nitrogen": 0}, "what": "one periodic stack of amorphous Sr₀.₇Si₀.₃O₁.₃ and GaN(0001), with two interfaces", "formula": "Ga120Sr35H18N120O74Si15", "method": "Quenched from the melt with the learned potential PET-MAD, and partly relaxed in r²SCAN with the channel's inner planes held. The barriers use this stack's line-up, HSE06 edges for the channel, and dielectric-dependent PBE0 edges for the vibrating glass. The channel is two mirrored halves, whose backs are capped with hydrogen and face each other across a gap.", "check_against_measurements": {"summary": "Barriers for holes were compared with 18 photoemission values from three groups, mostly of simple oxides on GaN. A change of insulator within one group's values was 0.63 eV off, against 1.03 eV for predicting no change, but among the metal oxides alone it was hardly better than predicting no change. Barriers for electrons failed the same check (1.6 eV off, no better than no change), and oxynitrides, the interface's own dipole and the other properties are unchecked.", "properties": {"barrier for holes": {"bar": "missed, with an error in a change of 0.63 eV, where 0.5 was allowed and predicting no change gives 1.03", "least_change_taken_as_resolved": "0.65 eV"}}, "failed": {"barrier for electrons": "an error in a change of 1.63 eV, against a bar of 0.50 and 1.60 for predicting no change"}}, "known_limit": "Against 12 measured cases on GaN and SiC, ten of this method's conduction edges were within about 0.8 eV, as often high as low. MgO's was about 3 eV too low, and that of an oxide of Al and Ti 1.5 eV too high. So a change in the barrier for electrons between insulators was no better than predicting none.", "caveats": ["By our own rule, a cell is partly crystallised if its cations' strongest Bragg peak is over half a perfect crystal's. Glassy ones have 0.15 to 0.4 of it, and some lie between.", "The hybrid's gaps of these glasses can miss those of real films by about 2 eV either way. Silica's is 9.9 eV against a measured 8.9 (Afanas'ev and Stesmans, 2000), and MgO's barriers on GaN are 2.3 eV for holes and 0.1 for electrons, against a measured 1.2 and 2.8 (Supardan and colleagues, 2019)."], "quench_ps": 13.8, "partly_crystallised": false, "strongest_bragg_peak_of_the_cations": 0.195, "barriers_ev": {"electrons": 2.534, "holes": 0.081}, "r2scan_gap_at_one_k_point_ev": 1.319, "largest_force_left_ev_angstrom": 0.062, "structure_from_learned_potential": {"lattice_angstrom": [[9.567, 5.524, 0.0], [-9.567, 5.524, 0.0], [0.0, 0.0, 49.872]], "sites_fractional": [["Ga", 0.9996, 0.5006, 0.5625], ["Ga", 0.1672, 0.8339, 0.5627], ["Ga", 0.0011, 0.9985, 0.5609], ["Ga", 0.1702, 0.3357, 0.561], ["Ga", 0.3333, 0.666, 0.5624], ["Ga", 0.3307, 0.1652, 0.5611], ["Ga", 0.5017, 0.5013, 0.5631], ["Ga", 0.6658, 0.8328, 0.561], ["Ga", 0.4979, 0.9979, 0.5629], ["Ga", 0.6614, 0.3283, 0.5645], ["Ga", 0.8326, 0.6651, 0.5618], ["Ga", 0.8377, 0.1658, 0.5621], ["N", 0.1672, 0.6663, 0.5501], ["N", 0.3315, 0.9976, 0.5492], ["N", 0.1664, 0.167, 0.5487], ["N", 0.3356, 0.5006, 0.5495], ["N", 0.4986, 0.8337, 0.5495], ["N", 0.5003, 0.3345, 0.5503], ["N", 0.668, 0.6663, 0.5494], ["N", 0.8331, 0.9983, 0.5493], ["N", 0.6691, 0.1659, 0.551], ["N", 0.8284, 0.4939, 0.5505], ["N", 0.9999, 0.832, 0.5494], ["N", 0.0014, 0.3358, 0.5498], ["Ga", 0.167, 0.6668, 0.5106], ["Ga", 0.3329, 0.9992, 0.5103], ["Ga", 0.167, 0.1668, 0.5099], ["Ga", 0.3341, 0.5003, 0.5103], ["Ga", 0.4995, 0.8337, 0.5104], ["Ga", 0.5007, 0.3341, 0.5108], ["Ga", 0.6668, 0.6663, 0.5103], ["Ga", 0.8332, 0.9998, 0.5101], ["Ga", 0.6669, 0.1668, 0.5111], ["Ga", 0.8321, 0.4984, 0.5108], ["Ga", 0.0002, 0.8331, 0.5102], ["Ga", 0.0002, 0.334, 0.5104], ["N", 0.0, 0.5, 0.4977], ["N", 0.1667, 0.8333, 0.4977], ["N", 0.0, 0.0, 0.4977], ["N", 0.1667, 0.3333, 0.4977], ["N", 0.3333, 0.6667, 0.4977], ["N", 0.3333, 0.1667, 0.4977], ["N", 0.5, 0.5, 0.4977], ["N", 0.6667, 0.8333, 0.4977], ["N", 0.5, 0.0, 0.4977], ["N", 0.6667, 0.3333, 0.4977], ["N", 0.8333, 0.6667, 0.4977], ["N", 0.8333, 0.1667, 0.4977], ["Ga", 0.0, 0.5, 0.4584], ["Ga", 0.1667, 0.8333, 0.4584], ["Ga", 0.0, 0.0, 0.4584], ["Ga", 0.1667, 0.3333, 0.4584], ["Ga", 0.3333, 0.6667, 0.4584], ["Ga", 0.3333, 0.1667, 0.4584], ["Ga", 0.5, 0.5, 0.4584], ["Ga", 0.6667, 0.8333, 0.4584], ["Ga", 0.5, 0.0, 0.4584], ["Ga", 0.6667, 0.3333, 0.4584], ["Ga", 0.8333, 0.6667, 0.4584], ["Ga", 0.8333, 0.1667, 0.4584], ["N", 0.1667, 0.6667, 0.4456], ["N", 0.3333, 1.0, 0.4456], ["N", 0.1667, 0.1667, 0.4456], ["N", 0.3333, 0.5, 0.4456], ["N", 0.5, 0.8333, 0.4456], ["N", 0.5, 0.3333, 0.4456], ["N", 0.6667, 0.6667, 0.4456], ["N", 0.8333, 1.0, 0.4456], ["N", 0.6667, 0.1667, 0.4456], ["N", 0.8333, 0.5, 0.4456], ["N", 0.0, 0.8333, 0.4456], ["N", 1.0, 0.3333, 0.4456], ["Ga", 0.1667, 0.6667, 0.4064], ["Ga", 0.3333, 1.0, 0.4064], ["Ga", 0.1667, 0.1667, 0.4064], ["Ga", 0.3333, 0.5, 0.4064], ["Ga", 0.5, 0.8333, 0.4064], ["Ga", 0.5, 0.3333, 0.4064], ["Ga", 0.6667, 0.6667, 0.4064], ["Ga", 0.8333, 1.0, 0.4064], ["Ga", 0.6667, 0.1667, 0.4064], ["Ga", 0.8333, 0.5, 0.4064], ["Ga", 0.0, 0.8333, 0.4064], ["Ga", 1.0, 0.3333, 0.4064], ["N", 0.0, 0.5, 0.3935], ["N", 0.1667, 0.8333, 0.3935], ["N", 0.0, 0.0, 0.3935], ["N", 0.1667, 0.3333, 0.3935], ["N", 0.3333, 0.6667, 0.3935], ["N", 0.3333, 0.1667, 0.3935], ["N", 0.5, 0.5, 0.3935], ["N", 0.6667, 0.8333, 0.3935], ["N", 0.5, 0.0, 0.3935], ["N", 0.6667, 0.3333, 0.3935], ["N", 0.8333, 0.6667, 0.3935], ["N", 0.8333, 0.1667, 0.3935], ["Ga", 0.0, 0.5, 0.3543], ["Ga", 0.1667, 0.8333, 0.3543], ["Ga", 0.0, 0.0, 0.3543], ["Ga", 0.1667, 0.3333, 0.3543], ["Ga", 0.3333, 0.6667, 0.3543], ["Ga", 0.3333, 0.1667, 0.3543], ["Ga", 0.5, 0.5, 0.3543], ["Ga", 0.6667, 0.8333, 0.3543], ["Ga", 0.5, 0.0, 0.3543], ["Ga", 0.6667, 0.3333, 0.3543], ["Ga", 0.8333, 0.6667, 0.3543], ["Ga", 0.8333, 0.1667, 0.3543], ["N", 0.1667, 0.6667, 0.3415], ["N", 0.3333, 1.0, 0.3415], ["N", 0.1667, 0.1667, 0.3415], ["N", 0.3333, 0.5, 0.3415], ["N", 0.5, 0.8333, 0.3415], ["N", 0.5, 0.3333, 0.3415], ["N", 0.6667, 0.6667, 0.3415], ["N", 0.8333, 1.0, 0.3415], ["N", 0.6667, 0.1667, 0.3415], ["N", 0.8333, 0.5, 0.3415], ["N", 0.0, 0.8333, 0.3415], ["N", 1.0, 0.3333, 0.3415], ["H", 0.3333, 1.0, 0.321], ["H", 0.1667, 0.1667, 0.321], ["H", 0.3333, 0.5, 0.321], ["H", 0.5, 0.8333, 0.321], ["H", 0.6667, 0.6667, 0.321], ["H", 0.6667, 0.1667, 0.321], ["H", 0.8333, 0.5, 0.321], ["H", 0.0, 0.8333, 0.321], ["H", 1.0, 0.3333, 0.321], ["Ga", 0.0005, 0.501, 0.9995], ["Ga", 0.1654, 0.8365, 0.998], ["Ga", 0.0016, 0.001, 0.0011], ["Ga", 0.1672, 0.33, 0.0007], ["Ga", 0.3319, 0.6633, 0.9992], ["Ga", 0.3326, 0.1654, 0.0008], ["Ga", 0.5019, 0.5001, 0.0068], ["Ga", 0.6635, 0.8324, 0.9973], ["Ga", 0.4968, 0.9951, 0.9971], ["Ga", 0.6688, 0.3328, 0.9988], ["Ga", 0.8306, 0.6616, 0.9982], ["Ga", 0.8302, 0.1645, 0.0067], ["N", 0.1672, 0.6686, 0.0116], ["N", 0.3327, 0.9993, 0.0123], ["N", 0.167, 0.1657, 0.0144], ["N", 0.332, 0.4976, 0.0133], ["N", 0.497, 0.8288, 0.012], ["N", 0.5006, 0.3318, 0.0131], ["N", 0.6671, 0.6688, 0.013], ["N", 0.8319, 0.9974, 0.0128], ["N", 0.6622, 0.1619, 0.0131], ["N", 0.8351, 0.498, 0.0129], ["N", 0.9969, 0.8314, 0.0123], ["N", 0.0006, 0.3331, 0.0126], ["Ga", 0.1671, 0.668, 0.0513], ["Ga", 0.3331, 0.999, 0.0514], ["Ga", 0.1669, 0.1662, 0.0527], ["Ga", 0.3323, 0.5004, 0.0529], ["Ga", 0.4999, 0.8332, 0.0511], ["Ga", 0.5001, 0.3315, 0.0527], ["Ga", 0.6691, 0.6692, 0.0523], ["Ga", 0.833, 0.9977, 0.0526], ["Ga", 0.6638, 0.1656, 0.0524], ["Ga", 0.8336, 0.5001, 0.0516], ["Ga", 0.0, 0.8325, 0.0514], ["Ga", 0.0012, 0.335, 0.0527], ["N", 0.0, 0.5, 0.0649], ["N", 0.1667, 0.8333, 0.0649], ["N", 0.0, 0.0, 0.0649], ["N", 0.1667, 0.3333, 0.0649], ["N", 0.3333, 0.6667, 0.0649], ["N", 0.3333, 0.1667, 0.0649], ["N", 0.5, 0.5, 0.0649], ["N", 0.6667, 0.8333, 0.0649], ["N", 0.5, 0.0, 0.0649], ["N", 0.6667, 0.3333, 0.0649], ["N", 0.8333, 0.6667, 0.0649], ["N", 0.8333, 0.1667, 0.0649], ["Ga", 0.0, 0.5, 0.1042], ["Ga", 0.1667, 0.8333, 0.1042], ["Ga", 0.0, 0.0, 0.1042], ["Ga", 0.1667, 0.3333, 0.1042], ["Ga", 0.3333, 0.6667, 0.1042], ["Ga", 0.3333, 0.1667, 0.1042], ["Ga", 0.5, 0.5, 0.1042], ["Ga", 0.6667, 0.8333, 0.1042], ["Ga", 0.5, 0.0, 0.1042], ["Ga", 0.6667, 0.3333, 0.1042], ["Ga", 0.8333, 0.6667, 0.1042], ["Ga", 0.8333, 0.1667, 0.1042], ["N", 0.1667, 0.6667, 0.117], ["N", 0.3333, 1.0, 0.117], ["N", 0.1667, 0.1667, 0.117], ["N", 0.3333, 0.5, 0.117], ["N", 0.5, 0.8333, 0.117], ["N", 0.5, 0.3333, 0.117], ["N", 0.6667, 0.6667, 0.117], ["N", 0.8333, 1.0, 0.117], ["N", 0.6667, 0.1667, 0.117], ["N", 0.8333, 0.5, 0.117], ["N", 0.0, 0.8333, 0.117], ["N", 1.0, 0.3333, 0.117], ["Ga", 0.1667, 0.6667, 0.1562], ["Ga", 0.3333, 1.0, 0.1562], ["Ga", 0.1667, 0.1667, 0.1562], ["Ga", 0.3333, 0.5, 0.1562], ["Ga", 0.5, 0.8333, 0.1562], ["Ga", 0.5, 0.3333, 0.1562], ["Ga", 0.6667, 0.6667, 0.1562], ["Ga", 0.8333, 1.0, 0.1562], ["Ga", 0.6667, 0.1667, 0.1562], ["Ga", 0.8333, 0.5, 0.1562], ["Ga", 0.0, 0.8333, 0.1562], ["Ga", 1.0, 0.3333, 0.1562], ["N", 0.0, 0.5, 0.1691], ["N", 0.1667, 0.8333, 0.1691], ["N", 0.0, 0.0, 0.1691], ["N", 0.1667, 0.3333, 0.1691], ["N", 0.3333, 0.6667, 0.1691], ["N", 0.3333, 0.1667, 0.1691], ["N", 0.5, 0.5, 0.1691], ["N", 0.6667, 0.8333, 0.1691], ["N", 0.5, 0.0, 0.1691], ["N", 0.6667, 0.3333, 0.1691], ["N", 0.8333, 0.6667, 0.1691], ["N", 0.8333, 0.1667, 0.1691], ["Ga", 0.0, 0.5, 0.2083], ["Ga", 0.1667, 0.8333, 0.2083], ["Ga", 0.0, 0.0, 0.2083], ["Ga", 0.1667, 0.3333, 0.2083], ["Ga", 0.3333, 0.6667, 0.2083], ["Ga", 0.3333, 0.1667, 0.2083], ["Ga", 0.5, 0.5, 0.2083], ["Ga", 0.6667, 0.8333, 0.2083], ["Ga", 0.5, 0.0, 0.2083], ["Ga", 0.6667, 0.3333, 0.2083], ["Ga", 0.8333, 0.6667, 0.2083], ["Ga", 0.8333, 0.1667, 0.2083], ["N", 0.1667, 0.6667, 0.2211], ["N", 0.3333, 1.0, 0.2211], ["N", 0.1667, 0.1667, 0.2211], ["N", 0.3333, 0.5, 0.2211], ["N", 0.5, 0.8333, 0.2211], ["N", 0.5, 0.3333, 0.2211], ["N", 0.6667, 0.6667, 0.2211], ["N", 0.8333, 1.0, 0.2211], ["N", 0.6667, 0.1667, 0.2211], ["N", 0.8333, 0.5, 0.2211], ["N", 0.0, 0.8333, 0.2211], ["N", 1.0, 0.3333, 0.2211], ["H", 0.3333, 1.0, 0.2416], ["H", 0.1667, 0.1667, 0.2416], ["H", 0.3333, 0.5, 0.2416], ["H", 0.5, 0.8333, 0.2416], ["H", 0.6667, 0.6667, 0.2416], ["H", 0.6667, 0.1667, 0.2416], ["H", 0.8333, 0.5, 0.2416], ["H", 0.0, 0.8333, 0.2416], ["H", 1.0, 0.3333, 0.2416], ["Sr", 0.2593, 0.6344, 0.735], ["Sr", 0.3492, 0.3803, 0.8291], ["O", 0.7877, 0.0236, 0.8028], ["O", 0.6224, 0.2412, 0.8675], ["Si", 0.7201, 0.6838, 0.752], ["Si", 0.0371, 0.7896, 0.8304], ["O", 0.3173, 0.5359, 0.8649], ["O", 0.4813, 0.9793, 0.9617], ["O", 0.7466, 0.623, 0.7221], ["O", 0.5145, 0.5372, 0.6], ["Sr", 0.4888, 0.8162, 0.9325], ["O", 0.7775, 0.7833, 0.6695], ["O", 0.0159, 0.7662, 0.9138], ["O", 0.1117, 0.2934, 0.8039], ["Sr", 0.4924, 0.1608, 0.9345], ["Sr", 0.2638, 0.9552, 0.7212], ["Sr", 0.9827, 0.5829, 0.6871], ["O", 0.5762, 0.7342, 0.846], ["O", 0.2832, 0.9509, 0.9128], ["Sr", 0.461, 0.9242, 0.6612], ["O", 0.035, 0.1615, 0.6409], ["O", 0.4984, 0.067, 0.7002], ["O", 0.8811, 0.1674, 0.5991], ["O", 0.707, 0.447, 0.6815], ["Si", 0.1706, 0.1722, 0.9531], ["Sr", 0.7743, 0.9434, 0.6385], ["O", 0.427, 0.1206, 0.6419], ["Sr", 0.8347, 0.3072, 0.6308], ["Sr", 0.3641, 0.0237, 0.7869], ["Sr", 0.9829, 0.4065, 0.8285], ["Sr", 0.9165, 0.897, 0.7076], ["O", 0.3104, 0.6115, 0.9626], ["O", 0.9838, 0.6715, 0.6423], ["Sr", 0.9981, 0.6769, 0.7695], ["Sr", 0.419, 0.2375, 0.6829], ["Si", 0.1627, 0.8265, 0.9307], ["O", 0.0763, 0.4928, 0.781], ["Si", 0.1664, 0.5512, 0.9448], ["O", 0.8076, 0.4151, 0.7269], ["O", 0.2017, 0.699, 0.9291], ["O", 0.5506, 0.0081, 0.819], ["O", 0.3554, 0.6575, 0.5992], ["O", 0.3662, 0.2101, 0.8697], ["Sr", 0.0935, 0.2414, 0.693], ["Sr", 0.153, 0.9981, 0.6372], ["O", 0.3122, 0.1766, 0.9639], ["O", 0.1354, 0.8096, 0.5997], ["O", 0.485, 0.0154, 0.5993], ["O", 0.9972, 0.5241, 0.6], ["Si", 0.4649, 0.6844, 0.8709], ["O", 0.4355, 0.2664, 0.8009], ["O", 0.6841, 0.5666, 0.7744], ["O", 0.6002, 0.7241, 0.7457], ["O", 0.8601, 0.2206, 0.8664], ["O", 0.0132, 0.0254, 0.598], ["Si", 0.5316, 0.3238, 0.8736], ["Si", 0.69, 0.0963, 0.7999], ["O", 0.5077, 0.6829, 0.6418], ["Si", 0.5033, 0.6743, 0.6097], ["O", 0.1076, 0.8777, 0.8027], ["O", 0.1642, 0.8248, 0.8521], ["O", 0.9383, 0.8455, 0.8445], ["Si", 0.4723, 0.1475, 0.6108], ["Sr", 0.713, 0.5916, 0.6411], ["Sr", 0.3841, 0.3338, 0.7592], ["O", 0.1552, 0.3545, 0.7502], ["Sr", 0.7483, 0.2129, 0.6927], ["Sr", 0.5105, 0.7683, 0.793], ["O", 0.1458, 0.4536, 0.9192], ["Sr", 0.9408, 0.1865, 0.9155], ["O", 0.8096, 0.6411, 0.963], ["Si", 0.0267, 0.1718, 0.6091], ["Si", 0.1716, 0.4164, 0.7809], ["O", 0.167, 0.1755, 0.9208], ["Sr", 0.4153, 0.9931, 0.8594], ["Sr", 0.5773, 0.9336, 0.7307], ["O", 0.3305, 0.4023, 0.6772], ["O", 0.1459, 0.8521, 0.9618], ["Sr", 0.1114, 0.9888, 0.8845], ["O", 0.9478, 0.6217, 0.8228], ["O", 0.4119, 0.7536, 0.6978], ["O", 0.0237, 0.4947, 0.9623], ["O", 0.023, 0.0402, 0.9642], ["O", 0.5352, 0.367, 0.723], ["O", 0.8548, 0.6609, 0.5987], ["O", 0.1554, 0.0386, 0.6858], ["Sr", 0.2312, 0.4676, 0.6422], ["O", 0.6631, 0.3171, 0.9637], ["O", 0.3373, 0.5186, 0.7876], ["Sr", 0.8205, 0.4802, 0.9336], ["O", 0.1581, 0.3169, 0.5983], ["O", 0.8791, 0.9621, 0.8953], ["O", 0.6716, 0.8429, 0.9615], ["O", 0.7483, 0.2384, 0.9122], ["O", 0.3738, 0.8313, 0.7622], ["O", 0.6236, 0.2924, 0.6026], ["Sr", 0.147, 0.6344, 0.8819], ["Sr", 0.6744, 0.4154, 0.8095], ["O", 0.5392, 0.6595, 0.8975], ["O", 0.6414, 0.814, 0.5979], ["Sr", 0.8804, 0.2732, 0.7546], ["O", 0.6436, 0.0889, 0.7687], ["O", 0.7799, 0.2659, 0.8055], ["O", 0.097, 0.7129, 0.725], ["O", 0.8609, 0.1043, 0.7173], ["O", 0.5807, 0.4485, 0.8516], ["O", 0.5675, 0.3884, 0.9036], ["Sr", 0.7471, 0.6613, 0.8731], ["Si", 0.781, 0.293, 0.8814], ["O", 0.8748, 0.8199, 0.7565], ["Sr", 0.8562, 0.8386, 0.9383], ["Sr", 0.0251, 0.0316, 0.7828], ["Sr", 0.5288, 0.6293, 0.6915], ["O", 0.4219, 0.801, 0.8797], ["O", 0.2282, 0.0822, 0.7554], ["Sr", 0.7891, 0.9748, 0.8512], ["Sr", 0.3499, 0.4196, 0.9082], ["Si", 0.6959, 0.4564, 0.7148], ["O", 0.0072, 0.3947, 0.6691], ["Si", 0.9982, 0.6671, 0.6105], ["O", 0.6977, 0.0895, 0.6525], ["O", 0.8796, 0.4623, 0.8793], ["O", 0.3394, 0.154, 0.5976], ["O", 0.1709, 0.3121, 0.9641]]}, "structure_after_r2scan": {"lattice_angstrom": [[9.567, 5.524, 0.0], [-9.567, 5.524, 0.0], [0.0, 0.0, 49.872]], "sites_fractional": [["Ga", 0.9997, 0.5014, 0.5629], ["Ga", 0.1674, 0.8345, 0.5628], ["Ga", 0.001, 0.9993, 0.5613], ["Ga", 0.1701, 0.3362, 0.5614], ["Ga", 0.333, 0.6665, 0.5624], ["Ga", 0.3307, 0.1657, 0.5615], ["Ga", 0.5015, 0.5018, 0.5635], ["Ga", 0.6656, 0.8332, 0.5612], ["Ga", 0.498, 0.9987, 0.5632], ["Ga", 0.6612, 0.3288, 0.5648], ["Ga", 0.8328, 0.6658, 0.5621], ["Ga", 0.8371, 0.1666, 0.5624], ["N", 0.167, 0.6668, 0.55], ["N", 0.3317, 0.9983, 0.5492], ["N", 0.1666, 0.1676, 0.5488], ["N", 0.3355, 0.5009, 0.5495], ["N", 0.4986, 0.8345, 0.5494], ["N", 0.5004, 0.3352, 0.5503], ["N", 0.6682, 0.6669, 0.5495], ["N", 0.8331, 0.9992, 0.5495], ["N", 0.669, 0.1666, 0.5509], ["N", 0.8286, 0.4947, 0.5505], ["N", 0.0, 0.8331, 0.5494], ["N", 0.0014, 0.3365, 0.5498], ["Ga", 0.1669, 0.6669, 0.5108], ["Ga", 0.3329, 0.9993, 0.5105], ["Ga", 0.167, 0.1669, 0.5101], ["Ga", 0.334, 0.5002, 0.5105], ["Ga", 0.4995, 0.8339, 0.5106], ["Ga", 0.5007, 0.3343, 0.511], ["Ga", 0.6669, 0.6664, 0.5105], ["Ga", 0.8332, 0.9999, 0.5104], ["Ga", 0.6669, 0.1669, 0.5112], ["Ga", 0.8321, 0.4985, 0.5111], ["Ga", 0.0002, 0.8333, 0.5105], ["Ga", 0.0002, 0.3342, 0.5106], ["N", 0.0, 0.5, 0.4977], ["N", 0.1667, 0.8333, 0.4977], ["N", 0.0, 0.0, 0.4977], ["N", 0.1667, 0.3333, 0.4977], ["N", 0.3333, 0.6667, 0.4977], ["N", 0.3333, 0.1667, 0.4977], ["N", 0.5, 0.5, 0.4977], ["N", 0.6667, 0.8333, 0.4977], ["N", 0.5, 0.0, 0.4977], ["N", 0.6667, 0.3333, 0.4977], ["N", 0.8333, 0.6667, 0.4977], ["N", 0.8333, 0.1667, 0.4977], ["Ga", 0.0, 0.5, 0.4584], ["Ga", 0.1667, 0.8333, 0.4584], ["Ga", 0.0, 0.0, 0.4584], ["Ga", 0.1667, 0.3333, 0.4584], ["Ga", 0.3333, 0.6667, 0.4584], ["Ga", 0.3333, 0.1667, 0.4584], ["Ga", 0.5, 0.5, 0.4584], ["Ga", 0.6667, 0.8333, 0.4584], ["Ga", 0.5, 0.0, 0.4584], ["Ga", 0.6667, 0.3333, 0.4584], ["Ga", 0.8333, 0.6667, 0.4584], ["Ga", 0.8333, 0.1667, 0.4584], ["N", 0.1667, 0.6667, 0.4456], ["N", 0.3333, 1.0, 0.4456], ["N", 0.1667, 0.1667, 0.4456], ["N", 0.3333, 0.5, 0.4456], ["N", 0.5, 0.8333, 0.4456], ["N", 0.5, 0.3333, 0.4456], ["N", 0.6667, 0.6667, 0.4456], ["N", 0.8333, 1.0, 0.4456], ["N", 0.6667, 0.1667, 0.4456], ["N", 0.8333, 0.5, 0.4456], ["N", 0.0, 0.8333, 0.4456], ["N", 1.0, 0.3333, 0.4456], ["Ga", 0.1667, 0.6667, 0.4064], ["Ga", 0.3333, 1.0, 0.4064], ["Ga", 0.1667, 0.1667, 0.4064], ["Ga", 0.3333, 0.5, 0.4064], ["Ga", 0.5, 0.8333, 0.4064], ["Ga", 0.5, 0.3333, 0.4064], ["Ga", 0.6667, 0.6667, 0.4064], ["Ga", 0.8333, 1.0, 0.4064], ["Ga", 0.6667, 0.1667, 0.4064], ["Ga", 0.8333, 0.5, 0.4064], ["Ga", 0.0, 0.8333, 0.4064], ["Ga", 1.0, 0.3333, 0.4064], ["N", 0.0, 0.5, 0.3935], ["N", 0.1667, 0.8333, 0.3935], ["N", 0.0, 0.0, 0.3935], ["N", 0.1667, 0.3333, 0.3935], ["N", 0.3333, 0.6667, 0.3935], ["N", 0.3333, 0.1667, 0.3935], ["N", 0.5, 0.5, 0.3935], ["N", 0.6667, 0.8333, 0.3935], ["N", 0.5, 0.0, 0.3935], ["N", 0.6667, 0.3333, 0.3935], ["N", 0.8333, 0.6667, 0.3935], ["N", 0.8333, 0.1667, 0.3935], ["Ga", 0.0, 0.5, 0.3543], ["Ga", 0.1667, 0.8333, 0.3543], ["Ga", 0.0, 0.0, 0.3543], ["Ga", 0.1667, 0.3333, 0.3543], ["Ga", 0.3333, 0.6667, 0.3543], ["Ga", 0.3333, 0.1667, 0.3543], ["Ga", 0.5, 0.5, 0.3543], ["Ga", 0.6667, 0.8333, 0.3543], ["Ga", 0.5, 0.0, 0.3543], ["Ga", 0.6667, 0.3333, 0.3543], ["Ga", 0.8333, 0.6667, 0.3543], ["Ga", 0.8333, 0.1667, 0.3543], ["N", 0.1667, 0.6667, 0.3415], ["N", 0.3333, 1.0, 0.3415], ["N", 0.1667, 0.1667, 0.3415], ["N", 0.3333, 0.5, 0.3415], ["N", 0.5, 0.8333, 0.3415], ["N", 0.5, 0.3333, 0.3415], ["N", 0.6667, 0.6667, 0.3415], ["N", 0.8333, 1.0, 0.3415], ["N", 0.6667, 0.1667, 0.3415], ["N", 0.8333, 0.5, 0.3415], ["N", 0.0, 0.8333, 0.3415], ["N", 1.0, 0.3333, 0.3415], ["H", 0.3333, 1.0, 0.321], ["H", 0.1667, 0.1667, 0.321], ["H", 0.3333, 0.5, 0.321], ["H", 0.5, 0.8333, 0.321], ["H", 0.6667, 0.6667, 0.321], ["H", 0.6667, 0.1667, 0.321], ["H", 0.8333, 0.5, 0.321], ["H", 0.0, 0.8333, 0.321], ["H", 1.0, 0.3333, 0.321], ["Ga", 0.0017, 0.5027, 0.9991], ["Ga", 0.1663, 0.8377, 0.9982], ["Ga", 0.0028, 0.002, 0.0003], ["Ga", 0.1673, 0.3308, 0.0007], ["Ga", 0.3325, 0.665, 0.9992], ["Ga", 0.3331, 0.1666, 0.0007], ["Ga", 0.5024, 0.5011, 0.0064], ["Ga", 0.6635, 0.8334, 0.9973], ["Ga", 0.4981, 0.9977, 0.9972], ["Ga", 0.6698, 0.3351, 0.9986], ["Ga", 0.832, 0.6646, 0.9978], ["Ga", 0.8312, 0.1659, 0.0064], ["N", 0.168, 0.6698, 0.0118], ["N", 0.3336, 0.0009, 0.0125], ["N", 0.1671, 0.1664, 0.0143], ["N", 0.3326, 0.4989, 0.0132], ["N", 0.4974, 0.8306, 0.0121], ["N", 0.5009, 0.333, 0.0132], ["N", 0.6675, 0.6696, 0.013], ["N", 0.8335, 0.999, 0.0126], ["N", 0.6641, 0.1646, 0.0131], ["N", 0.8367, 0.5005, 0.0126], ["N", 0.9983, 0.8336, 0.0123], ["N", 0.0012, 0.3347, 0.0126], ["Ga", 0.167, 0.6681, 0.0512], ["Ga", 0.3332, 0.9993, 0.0513], ["Ga", 0.1667, 0.1661, 0.0525], ["Ga", 0.3324, 0.5005, 0.0527], ["Ga", 0.4998, 0.8334, 0.051], ["Ga", 0.5001, 0.3317, 0.0525], ["Ga", 0.6691, 0.6692, 0.0521], ["Ga", 0.8333, 0.9979, 0.0522], ["Ga", 0.6639, 0.1659, 0.0522], ["Ga", 0.834, 0.5005, 0.0513], ["Ga", 0.0, 0.8329, 0.0512], ["Ga", 0.0012, 0.3353, 0.0525], ["N", 0.0, 0.5, 0.0649], ["N", 0.1667, 0.8333, 0.0649], ["N", 0.0, 0.0, 0.0649], ["N", 0.1667, 0.3333, 0.0649], ["N", 0.3333, 0.6667, 0.0649], ["N", 0.3333, 0.1667, 0.0649], ["N", 0.5, 0.5, 0.0649], ["N", 0.6667, 0.8333, 0.0649], ["N", 0.5, 0.0, 0.0649], ["N", 0.6667, 0.3333, 0.0649], ["N", 0.8333, 0.6667, 0.0649], ["N", 0.8333, 0.1667, 0.0649], ["Ga", 0.0, 0.5, 0.1042], ["Ga", 0.1667, 0.8333, 0.1042], ["Ga", 0.0, 0.0, 0.1042], ["Ga", 0.1667, 0.3333, 0.1042], ["Ga", 0.3333, 0.6667, 0.1042], ["Ga", 0.3333, 0.1667, 0.1042], ["Ga", 0.5, 0.5, 0.1042], ["Ga", 0.6667, 0.8333, 0.1042], ["Ga", 0.5, 0.0, 0.1042], ["Ga", 0.6667, 0.3333, 0.1042], ["Ga", 0.8333, 0.6667, 0.1042], ["Ga", 0.8333, 0.1667, 0.1042], ["N", 0.1667, 0.6667, 0.117], ["N", 0.3333, 1.0, 0.117], ["N", 0.1667, 0.1667, 0.117], ["N", 0.3333, 0.5, 0.117], ["N", 0.5, 0.8333, 0.117], ["N", 0.5, 0.3333, 0.117], ["N", 0.6667, 0.6667, 0.117], ["N", 0.8333, 1.0, 0.117], ["N", 0.6667, 0.1667, 0.117], ["N", 0.8333, 0.5, 0.117], ["N", 0.0, 0.8333, 0.117], ["N", 1.0, 0.3333, 0.117], ["Ga", 0.1667, 0.6667, 0.1562], ["Ga", 0.3333, 1.0, 0.1562], ["Ga", 0.1667, 0.1667, 0.1562], ["Ga", 0.3333, 0.5, 0.1562], ["Ga", 0.5, 0.8333, 0.1562], ["Ga", 0.5, 0.3333, 0.1562], ["Ga", 0.6667, 0.6667, 0.1562], ["Ga", 0.8333, 1.0, 0.1562], ["Ga", 0.6667, 0.1667, 0.1562], ["Ga", 0.8333, 0.5, 0.1562], ["Ga", 0.0, 0.8333, 0.1562], ["Ga", 1.0, 0.3333, 0.1562], ["N", 0.0, 0.5, 0.1691], ["N", 0.1667, 0.8333, 0.1691], ["N", 0.0, 0.0, 0.1691], ["N", 0.1667, 0.3333, 0.1691], ["N", 0.3333, 0.6667, 0.1691], ["N", 0.3333, 0.1667, 0.1691], ["N", 0.5, 0.5, 0.1691], ["N", 0.6667, 0.8333, 0.1691], ["N", 0.5, 0.0, 0.1691], ["N", 0.6667, 0.3333, 0.1691], ["N", 0.8333, 0.6667, 0.1691], ["N", 0.8333, 0.1667, 0.1691], ["Ga", 0.0, 0.5, 0.2083], ["Ga", 0.1667, 0.8333, 0.2083], ["Ga", 0.0, 0.0, 0.2083], ["Ga", 0.1667, 0.3333, 0.2083], ["Ga", 0.3333, 0.6667, 0.2083], ["Ga", 0.3333, 0.1667, 0.2083], ["Ga", 0.5, 0.5, 0.2083], ["Ga", 0.6667, 0.8333, 0.2083], ["Ga", 0.5, 0.0, 0.2083], ["Ga", 0.6667, 0.3333, 0.2083], ["Ga", 0.8333, 0.6667, 0.2083], ["Ga", 0.8333, 0.1667, 0.2083], ["N", 0.1667, 0.6667, 0.2211], ["N", 0.3333, 1.0, 0.2211], ["N", 0.1667, 0.1667, 0.2211], ["N", 0.3333, 0.5, 0.2211], ["N", 0.5, 0.8333, 0.2211], ["N", 0.5, 0.3333, 0.2211], ["N", 0.6667, 0.6667, 0.2211], ["N", 0.8333, 1.0, 0.2211], ["N", 0.6667, 0.1667, 0.2211], ["N", 0.8333, 0.5, 0.2211], ["N", 0.0, 0.8333, 0.2211], ["N", 1.0, 0.3333, 0.2211], ["H", 0.3333, 1.0, 0.2416], ["H", 0.1667, 0.1667, 0.2416], ["H", 0.3333, 0.5, 0.2416], ["H", 0.5, 0.8333, 0.2416], ["H", 0.6667, 0.6667, 0.2416], ["H", 0.6667, 0.1667, 0.2416], ["H", 0.8333, 0.5, 0.2416], ["H", 0.0, 0.8333, 0.2416], ["H", 1.0, 0.3333, 0.2416], ["Sr", 0.2662, 0.6358, 0.7377], ["Sr", 0.3494, 0.3789, 0.8304], ["O", 0.7814, 0.0237, 0.7994], ["O", 0.6332, 0.255, 0.8671], ["Si", 0.7327, 0.6916, 0.7514], ["Si", 0.0489, 0.8044, 0.8299], ["O", 0.3334, 0.5494, 0.8653], ["O", 0.489, 0.9906, 0.9618], ["O", 0.7568, 0.6335, 0.7209], ["O", 0.514, 0.5389, 0.6001], ["Sr", 0.4889, 0.8254, 0.932], ["O", 0.7748, 0.7883, 0.669], ["O", 0.018, 0.7774, 0.9141], ["O", 0.1136, 0.297, 0.8068], ["Sr", 0.4968, 0.1688, 0.9338], ["Sr", 0.2598, 0.9522, 0.7208], ["Sr", 0.9857, 0.5868, 0.6883], ["O", 0.5926, 0.7528, 0.847], ["O", 0.2872, 0.9575, 0.9136], ["Sr", 0.4616, 0.9261, 0.6627], ["O", 0.0316, 0.1637, 0.6412], ["O", 0.4953, 0.0693, 0.701], ["O", 0.8796, 0.1709, 0.5993], ["O", 0.7104, 0.4513, 0.6808], ["Si", 0.1725, 0.1757, 0.9526], ["Sr", 0.7716, 0.9475, 0.6381], ["O", 0.4278, 0.1222, 0.6422], ["Sr", 0.8358, 0.3129, 0.6321], ["Sr", 0.3712, 0.0288, 0.7861], ["Sr", 0.9878, 0.4166, 0.8291], ["Sr", 0.9127, 0.9073, 0.7067], ["O", 0.3118, 0.6184, 0.9626], ["O", 0.9874, 0.6753, 0.6426], ["Sr", 0.9962, 0.6771, 0.7704], ["Sr", 0.4158, 0.2388, 0.6833], ["Si", 0.164, 0.8325, 0.9308], ["O", 0.0806, 0.4944, 0.7819], ["Si", 0.169, 0.5567, 0.9444], ["O", 0.8052, 0.4182, 0.7265], ["O", 0.1998, 0.7026, 0.9287], ["O", 0.5539, 0.0157, 0.8185], ["O", 0.3544, 0.6588, 0.599], ["O", 0.3774, 0.2242, 0.8707], ["Sr", 0.0914, 0.2469, 0.6927], ["Sr", 0.1526, 0.0001, 0.6374], ["O", 0.314, 0.1805, 0.964], ["O", 0.1367, 0.8113, 0.5997], ["O", 0.4854, 0.0168, 0.5994], ["O", 0.9976, 0.526, 0.6002], ["Si", 0.4789, 0.6993, 0.8716], ["O", 0.4389, 0.272, 0.8014], ["O", 0.7118, 0.5772, 0.7737], ["O", 0.6058, 0.7235, 0.747], ["O", 0.869, 0.2317, 0.8663], ["O", 0.0117, 0.0278, 0.5982], ["Si", 0.5437, 0.338, 0.8737], ["Si", 0.6897, 0.1036, 0.7988], ["O", 0.5045, 0.6844, 0.6418], ["Si", 0.5019, 0.6755, 0.6098], ["O", 0.1145, 0.8842, 0.8015], ["O", 0.1768, 0.8431, 0.8517], ["O", 0.9523, 0.8648, 0.8434], ["Si", 0.4729, 0.1486, 0.6112], ["Sr", 0.7142, 0.5964, 0.6414], ["Sr", 0.3885, 0.3391, 0.7593], ["O", 0.1528, 0.3448, 0.7528], ["Sr", 0.7437, 0.2155, 0.6937], ["Sr", 0.5192, 0.7712, 0.7947], ["O", 0.1555, 0.4613, 0.919], ["Sr", 0.9533, 0.2003, 0.9133], ["O", 0.8135, 0.6514, 0.9627], ["Si", 0.0249, 0.1742, 0.6094], ["Si", 0.1731, 0.4151, 0.7828], ["O", 0.1757, 0.1857, 0.9205], ["Sr", 0.4276, 0.0064, 0.8588], ["Sr", 0.5795, 0.937, 0.7324], ["O", 0.3282, 0.4044, 0.677], ["O", 0.1515, 0.8544, 0.9624], ["Sr", 0.1212, 0.0001, 0.8843], ["O", 0.9578, 0.6344, 0.8245], ["O", 0.4158, 0.7569, 0.6995], ["O", 0.0261, 0.4983, 0.9621], ["O", 0.0254, 0.0392, 0.9633], ["O", 0.5365, 0.3857, 0.7215], ["O", 0.8563, 0.6633, 0.5989], ["O", 0.1539, 0.0386, 0.6854], ["Sr", 0.2324, 0.474, 0.6425], ["O", 0.664, 0.3277, 0.9635], ["O", 0.3399, 0.5184, 0.7885], ["Sr", 0.8232, 0.49, 0.9327], ["O", 0.1572, 0.3185, 0.5985], ["O", 0.8896, 0.976, 0.8939], ["O", 0.6676, 0.8439, 0.9617], ["O", 0.755, 0.2465, 0.9121], ["O", 0.3862, 0.8332, 0.7641], ["O", 0.6237, 0.2933, 0.6025], ["Sr", 0.1586, 0.6487, 0.8808], ["Sr", 0.6775, 0.4172, 0.8093], ["O", 0.5526, 0.6752, 0.8984], ["O", 0.6404, 0.815, 0.5979], ["Sr", 0.8846, 0.281, 0.7549], ["O", 0.6408, 0.1096, 0.7682], ["O", 0.7866, 0.2704, 0.8062], ["O", 0.1031, 0.7084, 0.7268], ["O", 0.8596, 0.1098, 0.7176], ["O", 0.5894, 0.4607, 0.8515], ["O", 0.5812, 0.4022, 0.9038], ["Sr", 0.7608, 0.6789, 0.8708], ["Si", 0.7899, 0.3035, 0.8815], ["O", 0.8851, 0.8318, 0.7549], ["Sr", 0.8459, 0.8412, 0.9359], ["Sr", 0.0351, 0.0411, 0.7809], ["Sr", 0.5285, 0.6289, 0.6923], ["O", 0.4304, 0.8125, 0.88], ["O", 0.2389, 0.0905, 0.7543], ["Sr", 0.8056, 0.9925, 0.8488], ["Sr", 0.3631, 0.4322, 0.908], ["Si", 0.6988, 0.465, 0.7139], ["O", 0.0092, 0.3994, 0.6697], ["Si", 0.9997, 0.6695, 0.6108], ["O", 0.6974, 0.0948, 0.6532], ["O", 0.8905, 0.4726, 0.8799], ["O", 0.34, 0.1551, 0.5978], ["O", 0.1681, 0.3122, 0.9643]]}, "definitions": "The barrier for holes is the channel's valence edge less the insulator's, and that for electrons is the insulator's conduction edge less the channel's. By our own rule, the glass's valence edge passes over one filled level for every 20 anions, which in oxides usually puts it 0.2 to 0.7 eV under the highest, and with nitrogen can put it further. Its conduction edge passes over up to as many empty levels that are spread over fewer than ten atoms.", "run_times": ["r²SCAN and HSE06 on the channel's crystal (4 atoms): 11 s on 16 vCPUs (Intel Xeon).", "melt, quench and vibrations of the glass with PET-MAD, 6 runs (106 atoms): 1,825 to 1,887 s each on 4 vCPUs (AMD EPYC).", "r²SCAN relaxation of the glass in the DFT code, 6 runs (106 atoms): 138 to 912 s each on 16 vCPUs (AMD EPYC, Intel Xeon).", "levels of the glass in the DFT code, once with HSE06 and twice with dielectric-dependent PBE0, 6 runs (106 atoms): 237 to 476 s each on 16 vCPUs (AMD EPYC, Intel Xeon).", "melt and quench of the insulator on the channel with PET-MAD, 10 runs (292 atoms): 533 to 1,577 s each on 16 vCPUs (AMD EPYC, Intel Xeon).", "r²SCAN relaxation of the stack in the DFT code, 10 runs (382 atoms): 424 to 1,508 s each on 16 vCPUs (AMD EPYC, Intel Xeon)."]}